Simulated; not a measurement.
{"material": "amorphous SiO₂/largely crystalline HfO₂ with an oxide layer of 50% Li and 50% Ta", "family": "dipole layers between amorphous silica and largely crystalline hafnia", "design": {"dopant": "Li", "codopant": "Ta", "share": 50}, "added_cations_1e14_per_cm2": {"Li": 3.63, "Ta": 3.63}, "method": "Learned potentials made this structure. NEP89 quenched the two films, and PET-MAD relaxed them, and then, with every mass set to 25 u, melted the middle of the stack at 5000 K, held it at 3200 K for 4.5 ps, cooled it to 1400 K in 9 ps and then to 100 K, and relaxed it. r²SCAN at 500 eV (PAW, Γ point, dipole correction) then relaxed it for up to 12 steps, towards 0.12 eV/Å. Atoms tagged 0 stayed where the potentials put them, and those tagged 2 moved as one body. The undoped stacks' and crystalline oxides' values were calculated beforehand in the DFT code, with the same PAW files. A threshold shift is the vacuum step of a blank, which is the same stack with a layer of HfO₂, less this stack's.", "check_against_measurements": "This method missed its check: for six elements, differences between mean shifts were 0.32 V off, where 0.25 was allowed and predicting no change gives 0.44. That supports a large change's direction, and not its size. The other quantities are unchecked. No measured shift was compared for Li.", "limits": "There is no silicon channel, gate metal or fixed charge, and the layer was put at the interface by hand. The potentials have no explicit long-range electrostatics. PET-MAD's energies favour large dipoles more than r²SCAN's do, so it probably exaggerates differences between layers. The slab's free faces can set its gap. The melt's height is fixed by an assumed volume for each oxide, which the added thickness mostly repeats.", "note": "This is one small glass. Its step scatters from glass to glass by 0.6 to 1.2 V, depending on the layer, so only the mean of many is a prediction. A state's shares are as the DFT code divides it among the atoms, and another division would give other shares.", "zero_of_the_shifts": "The blank only adds HfO₂ to HfO₂, which should shift nothing, yet its vacuum step lies 0.26 ± 0.05 V from that of the stack with no layer, for an unknown cause. So the zero of these shifts is unsure by about that much, and those from the blank were mostly more negative than the measured ones.", "threshold_shift_of_all_cells_V": {"mean": -0.584, "standard_error": 0.069, "cells": 128, "mean_from_the_stack_with_no_layer": -0.319}, "r2SCAN": {"vacuum_step_hafnia_less_silica_eV": -0.446, "slab_gap_eV": 3.923, "highest_filled_state_shares": {"Si": 0.0, "O": 0.94, "Hf": 0.05, "Ta": 0.0, "Li": 0.0}, "lowest_empty_state_shares": {"Si": 0.01, "O": 0.36, "Hf": 0.07, "Ta": 0.56, "Li": 0.0}, "threshold_shift_V": -1.082, "largest_force_left_eV_per_angstrom": 0.056, "dopants": {"Li": {"effective_coordination_number": 3.45, "oxygen_bond_angstrom": 1.997, "share_of_its_oxygens_on_Si": 0.31, "share_of_its_oxygens_on_Hf": 0.69}, "Ta": {"effective_coordination_number": 4.55, "oxygen_bond_angstrom": 1.908, "share_of_its_oxygens_on_Si": 0.29, "share_of_its_oxygens_on_Hf": 0.47}}, "Si_O_Si_bridges": 43, "oxygens_on_one_Si": 10, "O_O_bonds": 0}, "structure_from_the_learned_potentials": {"cell_angstrom": [10.5, 10.5, 29.0], "elements": "Si O O O O O O O O O Si O Si O O Si Si Si O O O O Si O O O O O Si O O Si O O O Si Si O O O O O O O O Si O Si O O Si Si Si O Si Si Si Si O O Si O O Si O O O Si O O Si O O O Hf Hf Hf O O Hf Hf O O O O Hf O O O Hf O O Hf O O O Hf O O Hf Hf Hf O Hf O O O O Hf O Hf O O O Hf Hf O O O O Hf O Hf O Hf O O O O Hf O O O O O O O Hf O O O O Hf Hf Ta Li O O O O O O Ta O O Ta O Li Li Ta O O O Li", "tags": "10111111100010110000100100100100111111000100100010111111100011001100011121121111111122221112121212122121122122222111212221212212122211211121122211111111111111111111", "positions_angstrom": [[7.384, 5.217, 11.103], [1.604, 3.578, 8.789], [8.894, 1.742, 9.726], [0.454, 2.979, 10.861], [1.342, 7.856, 14.887], [8.145, 9.74, 10.054], [7.131, 1.162, 11.625], [5.785, 5.039, 10.713], [5.648, 9.632, 10.857], [5.848, 6.997, 9.151], [1.526, 3.075, 7.255], [8.261, 9.441, 5.524], [8.385, 2.132, 11.229], [1.726, 1.472, 7.19], [9.021, 10.259, 14.79], [1.511, 8.578, 13.449], [8.939, 3.014, 6.17], [4.393, 4.19, 7.197], [9.164, 0.213, 7.647], [5.529, 4.785, 6.139], [4.223, 1.309, 10.537], [5.599, 0.946, 6.353], [9.341, 0.075, 6.03], [0.045, 9.172, 12.946], [7.541, 5.536, 7.709], [2.897, 3.779, 6.592], [3.983, 2.2, 13.173], [0.413, 10.182, 5.768], [8.28, 0.438, 8.968], [1.967, 7.319, 12.476], [4.138, 5.215, 8.43], [7.196, 8.347, 6.156], [1.277, 5.489, 10.639], [7.814, 9.26, 12.592], [0.64, 0.2, 10.222], [0.499, 1.424, 11.298], [1.539, 9.463, 9.633], [7.609, 5.85, 12.571], [1.435, 9.415, 8.008], [3.192, 10.084, 6.12], [8.231, 4.339, 5.467], [10.325, 5.158, 13.127], [5.116, 2.912, 7.893], [6.744, 0.899, 8.683], [8.096, 6.276, 10.032], [7.1, 5.345, 6.149], [7.702, 2.66, 7.194], [7.386, 6.855, 8.652], [3.017, 9.576, 10.295], [7.171, 6.848, 5.469], [1.597, 3.961, 10.325], [4.803, 5.93, 9.734], [3.421, 2.138, 11.667], [8.012, 3.698, 11.228], [4.435, 10.283, 9.975], [9.053, 9.069, 13.631], [7.154, 10.045, 11.337], [1.708, 10.411, 6.751], [7.702, 8.119, 7.686], [9.097, 1.572, 5.379], [6.73, 4.345, 16.005], [6.031, 5.828, 15.739], [4.488, 10.1, 8.349], [6.295, 1.896, 7.491], [1.123, 7.974, 10.099], [1.951, 1.391, 12.09], [5.653, 8.899, 6.174], [4.717, 10.113, 6.74], [10.487, 3.394, 6.681], [3.021, 3.575, 11.033], [2.026, 6.89, 10.903], [3.589, 6.675, 10.507], [4.544, 5.869, 23.621], [8.699, 5.642, 19.6], [4.574, 2.42, 17.436], [5.983, 9.372, 22.094], [2.555, 1.144, 14.291], [9.878, 10.482, 17.375], [1.319, 4.343, 17.764], [8.067, 9.167, 17.241], [2.004, 7.902, 19.347], [6.896, 8.692, 15.608], [6.092, 2.57, 19.911], [3.243, 2.529, 19.102], [2.102, 5.871, 23.57], [0.733, 2.371, 22.089], [9.795, 9.371, 23.621], [4.868, 0.622, 21.803], [0.637, 6.381, 19.889], [2.548, 8.748, 16.394], [0.847, 2.187, 14.617], [10.117, 7.621, 21.806], [6.778, 0.664, 19.376], [4.869, 7.62, 21.808], [3.52, 9.096, 20.052], [10.118, 4.122, 21.805], [9.25, 7.551, 19.725], [2.102, 2.372, 23.562], [8.998, 7.601, 14.34], [8.649, 4.12, 23.198], [5.986, 2.371, 22.099], [7.217, 4.319, 19.484], [9.795, 5.87, 23.621], [5.094, 7.708, 19.448], [5.997, 5.847, 19.976], [4.868, 4.12, 21.807], [2.144, 0.619, 21.607], [8.533, 1.874, 19.423], [0.734, 5.872, 22.095], [2.103, 9.375, 23.568], [3.396, 4.119, 23.195], [7.354, 2.374, 23.577], [7.396, 4.116, 21.614], [1.651, 7.38, 17.428], [2.816, 4.489, 19.109], [9.97, 0.597, 19.347], [7.396, 0.626, 21.614], [8.446, 9.532, 19.381], [7.395, 7.621, 21.613], [4.544, 9.37, 23.618], [3.396, 0.619, 23.193], [2.292, 4.411, 14.986], [5.983, 5.87, 22.097], [3.42, 1.762, 15.975], [3.398, 7.619, 23.196], [7.353, 9.374, 23.568], [6.626, 7.777, 17.978], [2.146, 4.122, 21.609], [0.46, 9.186, 20.018], [8.648, 7.62, 23.197], [9.797, 2.37, 23.618], [10.117, 0.62, 21.803], [4.223, 4.386, 17.8], [4.204, 8.096, 17.638], [4.544, 2.368, 23.621], [2.159, 9.942, 18.09], [0.946, 1.767, 19.866], [2.954, 0.524, 19.537], [7.354, 5.872, 23.57], [10.002, 2.535, 16.622], [7.266, 4.24, 17.52], [2.146, 7.62, 21.612], [0.733, 9.371, 22.093], [8.649, 0.62, 23.197], [8.894, 5.691, 14.002], [10.268, 5.248, 18.566], [9.602, 1.439, 12.15], [1.391, 10.452, 15.656], [2.593, 9.771, 13.526], [4.122, 8.149, 15.197], [7.923, 4.283, 14.892], [7.129, 0.378, 17.465], [0.819, 3.95, 15.975], [9.424, 7.686, 17.768], [6.033, 9.367, 20.079], [5.568, 7.591, 16.235], [10.182, 5.39, 15.73], [1.577, 5.87, 13.89], [0.112, 7.16, 16.338], [10.26, 0.884, 15.753], [3.398, 6.387, 19.582], [4.775, 0.704, 18.55], [5.649, 3.177, 15.798], [4.115, 3.601, 14.685]]}, "structure_after_r2SCAN": {"cell_angstrom": [10.5, 10.5, 29.0], "elements": "Si O O O O O O O O O Si O Si O O Si Si Si O O O O Si O O O O O Si O O Si O O O Si Si O O O O O O O O Si O Si O O Si Si Si O Si Si Si Si O O Si O O Si O O O Si O O Si O O O Hf Hf Hf O O Hf Hf O O O O Hf O O O Hf O O Hf O O O Hf O O Hf Hf Hf O Hf O O O O Hf O Hf O O O Hf Hf O O O O Hf O Hf O Hf O O O O Hf O O O O O O O Hf O O O O Hf Hf Ta Li O O O O O O Ta O O Ta O Li Li Ta O O O Li", "tags": "10111111100010110000100100100100111111000100100010111111100011001100011121121111111122221112121212122121122122222111212221212212122211211121122211111111111111111111", "positions_angstrom": [[7.35, 5.162, 11.087], [1.604, 3.578, 8.789], [8.883, 1.721, 9.74], [0.436, 2.881, 10.825], [1.181, 7.599, 14.862], [8.134, 9.707, 10.014], [7.111, 1.064, 11.617], [5.764, 4.993, 10.664], [5.623, 9.558, 10.815], [5.848, 6.997, 9.151], [1.526, 3.075, 7.255], [8.261, 9.441, 5.524], [8.344, 2.069, 11.246], [1.726, 1.472, 7.19], [8.849, 10.064, 14.683], [1.39, 8.38, 13.458], [8.939, 3.014, 6.17], [4.393, 4.19, 7.197], [9.164, 0.213, 7.647], [5.529, 4.785, 6.139], [4.178, 1.236, 10.61], [5.599, 0.946, 6.353], [9.341, 0.075, 6.03], [-0.067, 8.94, 12.901], [7.541, 5.536, 7.709], [2.897, 3.779, 6.592], [3.855, 2.048, 13.282], [0.413, 10.182, 5.768], [8.28, 0.438, 8.968], [1.906, 7.165, 12.473], [4.138, 5.215, 8.43], [7.196, 8.347, 6.156], [1.257, 5.404, 10.639], [7.735, 9.068, 12.508], [0.586, 0.112, 10.224], [0.45, 1.341, 11.296], [1.512, 9.397, 9.634], [7.506, 5.759, 12.57], [1.435, 9.415, 8.008], [3.192, 10.084, 6.12], [8.231, 4.339, 5.467], [10.15, 4.908, 13.138], [5.116, 2.912, 7.893], [6.744, 0.899, 8.683], [8.076, 6.24, 10.033], [7.1, 5.345, 6.149], [7.702, 2.66, 7.194], [7.386, 6.855, 8.652], [2.993, 9.512, 10.273], [7.171, 6.848, 5.469], [1.585, 3.876, 10.346], [4.799, 5.926, 9.73], [3.346, 2.026, 11.759], [7.954, 3.63, 11.214], [4.402, 10.239, 9.982], [8.943, 8.844, 13.576], [7.128, 9.951, 11.299], [1.708, 10.411, 6.751], [7.702, 8.119, 7.686], [9.097, 1.572, 5.379], [6.505, 4.04, 16.043], [5.589, 5.409, 15.766], [4.488, 10.1, 8.349], [6.295, 1.896, 7.491], [1.113, 7.895, 10.073], [1.871, 1.27, 12.117], [5.653, 8.899, 6.174], [4.717, 10.113, 6.74], [10.487, 3.394, 6.681], [2.971, 3.467, 11.105], [1.998, 6.807, 10.896], [3.569, 6.633, 10.505], [4.224, 5.416, 23.635], [8.413, 5.206, 19.722], [4.401, 2.014, 17.565], [5.663, 8.919, 22.108], [2.4, 0.937, 14.353], [9.578, 10.077, 17.338], [1.084, 3.95, 17.803], [7.795, 8.737, 17.263], [1.69, 7.44, 19.372], [6.708, 8.204, 15.613], [5.811, 2.15, 19.828], [3.004, 2.091, 19.208], [1.782, 5.418, 23.584], [0.413, 1.918, 22.103], [9.475, 8.918, 23.635], [4.548, 0.169, 21.817], [0.344, 5.924, 19.904], [2.295, 8.434, 16.456], [0.669, 1.927, 14.67], [9.797, 7.168, 21.82], [6.513, 0.194, 19.393], [4.549, 7.167, 21.822], [3.206, 8.636, 20.072], [9.798, 3.669, 21.819], [8.943, 7.12, 19.757], [1.782, 1.918, 23.576], [8.89, 7.397, 14.327], [8.329, 3.666, 23.212], [5.666, 1.918, 22.113], [6.915, 3.929, 19.489], [9.475, 5.417, 23.635], [4.783, 7.271, 19.46], [5.686, 5.413, 19.992], [4.548, 3.666, 21.821], [1.824, 0.165, 21.621], [8.261, 1.387, 19.432], [0.414, 5.418, 22.109], [1.783, 8.921, 23.582], [3.076, 3.665, 23.209], [7.034, 1.92, 23.591], [7.076, 3.663, 21.628], [1.368, 7.039, 17.424], [2.544, 4.035, 19.19], [9.723, 0.152, 19.345], [7.076, 0.173, 21.628], [8.149, 9.106, 19.391], [7.075, 7.167, 21.627], [4.224, 8.917, 23.632], [3.076, 0.166, 23.207], [2.095, 4.15, 15.056], [5.663, 5.416, 22.111], [3.219, 1.467, 16.067], [3.078, 7.166, 23.21], [7.033, 8.921, 23.582], [6.319, 7.375, 17.984], [1.826, 3.669, 21.622], [0.135, 8.717, 20.03], [8.328, 7.167, 23.211], [9.477, 1.916, 23.632], [9.797, 0.167, 21.817], [3.996, 3.953, 17.914], [3.905, 7.677, 17.656], [4.224, 1.915, 23.635], [1.829, 9.606, 18.137], [0.619, 1.387, 19.916], [2.698, 0.088, 19.591], [7.034, 5.419, 23.584], [9.788, 2.213, 16.654], [7.12, 4.042, 17.531], [1.826, 7.167, 21.626], [0.413, 8.918, 22.107], [8.329, 0.167, 23.211], [8.741, 5.475, 14.03], [9.971, 4.691, 18.719], [9.564, 1.384, 12.155], [1.2, 10.177, 15.678], [2.438, 9.598, 13.527], [3.893, 7.935, 15.233], [7.641, 4.114, 14.871], [6.818, -0.068, 17.473], [0.604, 3.639, 15.993], [9.122, 7.249, 17.803], [5.732, 8.911, 20.101], [5.281, 7.217, 16.242], [9.962, 5.083, 15.739], [1.419, 5.656, 13.953], [-0.152, 6.815, 16.41], [10.051, 0.567, 15.789], [3.099, 5.948, 19.602], [4.491, 0.23, 18.603], [5.522, 2.774, 15.944], [3.955, 3.384, 14.89]]}, "run_times": ["melt and quench of 2 cells with the learned potential PET-MAD, 64 runs (164 atoms): 1,994 to 6,087 s each on 4 vCPUs (AMD EPYC, Intel Xeon).", "r²SCAN relaxation, 128 runs (164 atoms): 133 to 857 s each on 16 vCPUs (AMD EPYC, Intel Xeon).", "HSE06 single point, 4 runs (164 atoms): 592 to 781 s each on 16 vCPUs (AMD EPYC, Intel Xeon)."]}